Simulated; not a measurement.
{"title": "Diffusion of Re through ScAl, by Al vacancies", "series": ["Guests in ScAl, on the Al site", "Re in intermetallic compounds, on a host atom's site"], "method": "Plane-wave PAW DFT in our DFT code, in a neutral periodic cell of the ideal crystal, of fixed size, at 0 K, with no zero-point energy or spin–orbit coupling. The learned potential PET-OMat-S 1.0 proposed starting structures, and gives none of the values. r²SCAN relaxed them with quicker settings: a 2×2×2 k-mesh, a smearing of 0.2 eV, coarser grids, larger cores for a host's late metals, and plane waves that fade out around 390 eV. r²SCAN's energies are single points at those structures, on a 5×5×5 mesh (interpolated from a coarser one) with that cutoff at 450 eV and a search for lower electronic and magnetic states, and are extrapolated from a smearing of 0.1 eV to none. PBEsol, RPBE and optB86b-vdW gave single points on the coarse mesh, with spin only where r²SCAN has moments and with those structures stretched to each one's own lattice, and take r²SCAN's correction for the mesh.", "search": "The potential found 10 forms and tried 60 paths between them. r²SCAN then made 12 relaxations, screened the saddles that could matter by single points, and made 6 climbing-image elastic bands, from bent starts. No saddle's vibrations were calculated. The search allows one vacancy, within 6.1 Å of the guest, and at most one host atom on a wrong site, so it leaves out clusters of vacancies. This is diffusion through the perfect lattice, while in a real film grain boundaries are often much faster.", "definitions": "The migration barrier is the highest saddle of the lowest path found on which the guest can travel without end, over the defect's lowest form. The pair has to travel as a whole, so the vacancy must also get round the guest, or leave it and come back. A binding energy is positive where the two attract. The activation energies are the highest saddle over the lone guest on its site, with and without the cost of making the vacancy, and hold at low temperature while few guests are paired. But where a vacancy costs less than the binding energy, most guests on these sites are paired in equilibrium, so the one with equilibrium vacancies counts from the pair, and equals the migration barrier. Clusters aren't allowed for. A guest that prefers another sort of site has to pay that difference too. A removed host atom goes to a reservoir at either of two limits. Each is where the host meets that pure element (hexagonal close-packed Sc; face-centred cubic Al) or, if that comes first, where the other element's vacancies cost nothing. Each method has its own limits, which are named as in r²SCAN. These are outer bounds, which ignore antisites, the host's other compounds and any that the guest would form. A relaxation volume is by how much the defect would swell a free crystal, and directions are on the conventional cell's three axes.", "known_errors": "Against measurements, the main method's activation energies with equilibrium vacancies, taken at a pure element's chemical potential or midway between the two and not at these records' narrower limits, were 51% off on average (2.25 eV, and at worst 101% too high, for Mo in MoSi₂) for 10 cases in TiC, ZrC, NbC, NiAl, MoSi₂, TiSi₂, CoSi₂ and TiN, and 9 were too high. That misses our mark for the values. The other functionals erred alike. The cell's size and the search's limits explain a part. The rest, which wasn't tested, is probably that real samples are off stoichiometry, and diffuse by clusters of defects or along boundaries. So diffusion in a real film may be many decades faster. The barrier wasn't checked apart from the other terms. In tests, a final mesh 1.6 times as dense moved 9 barriers by 0.01 eV on average (0.4% of their size, and 0.03 eV at most), and 21 vacancies' formation energies by 0.03 eV on average (1.4% of their size, and 0.13 eV at most). Cells of twice the size moved 14 barriers by 0.09 eV on average (3.0% of their size, and 0.39 eV at most), and 12 vacancies' formation energies by 0.07 eV on average (2.3% of their size, and 0.29 eV at most). VASP in our DFT code's place moved 7 barriers by 0.01 eV on average (0.3% of their size, and 0.02 eV at most), and 4 vacancies' formation energies by 0.01 eV on average (0.3% of their size, and 0.02 eV at most). The search can miss a lower path or form. Of 53 routes that a test searched again, twice as hard and with other potentials, 4 ended with a saddle or a resting form over 0.1 eV lower, and 2 with one that much higher, by up to 23% of the barrier. Binding energies are less sure in proportion. The denser mesh moved 7 of them by 0.03 eV on average (9% of their size, and 0.06 eV at most), and the larger cells moved 10 by 0.04 eV (10%, and 0.14 eV at most).", "host": {"name": "ScAl", "structure": "CsCl type", "space_group": "Pm-3m (221)", "r²SCAN lattice constants, Å": [3.371, 3.371, 3.371], "r²SCAN bulk modulus, GPa": 81, "supercell": "108 sites, at least 14.3 Å from their images", "formation energy, eV per atom": {"r²SCAN": -0.49, "PBEsol": -0.47, "RPBE": -0.43, "optB86b-vdW": -0.48}, "r²SCAN mean Bader charges, e": {"Sc": 1.28, "Al": -1.28}, "r²SCAN chemical potentials, in eV from the pure elements'": {"Sc-rich": {"Sc": 0.0, "Al": -0.98}, "Al-rich": {"Sc": -0.98, "Al": 0.0}}}, "values": {"migration barrier, eV": {"r²SCAN": 3.06, "PBEsol": 2.89, "RPBE": 2.71, "optB86b-vdW": 2.9}, "vacancy's formation energy, eV": {"against pure Al": {"r²SCAN": 1.44, "PBEsol": 1.51, "RPBE": 1.24, "optB86b-vdW": 1.44}, "Sc-rich": {"r²SCAN": 0.45, "PBEsol": 0.58, "RPBE": 0.38, "optB86b-vdW": 0.49}, "Al-rich": {"r²SCAN": 1.44, "PBEsol": 1.51, "RPBE": 1.24, "optB86b-vdW": 1.44}}, "activation energy with equilibrium vacancies, eV": {"Sc-rich": {"r²SCAN": 3.58, "PBEsol": 3.5, "RPBE": 3.12, "optB86b-vdW": 3.43}, "Al-rich": {"r²SCAN": 4.56, "PBEsol": 4.44, "RPBE": 3.98, "optB86b-vdW": 4.38}}, "binding energy of the lowest pair, eV": {"r²SCAN": -0.06, "PBEsol": -0.03, "RPBE": -0.03, "optB86b-vdW": -0.04}, "activation energy at a fixed concentration of vacancies, eV": {"r²SCAN": 3.12, "PBEsol": 2.92, "RPBE": 2.74, "optB86b-vdW": 2.93}, "r²SCAN binding energy of a pair 5.84 Å apart, partly with the quicker settings, eV": -0.12, "the path's highest hop that moves the guest": {"in which": "the guest moves 2.57 Å", "its top over the lowest pair, eV": {"r²SCAN": 3.06, "PBEsol": 2.89, "RPBE": 2.66, "optB86b-vdW": 2.77}}, "directions": "That barrier is for travel in all three dimensions.", "agreement": "r²SCAN, PBEsol, RPBE and optB86b-vdW put the migration barrier from 2.71 to 3.06 eV, a spread of 11% of r²SCAN's value."}, "rates": {"about": "Each is log₁₀ of a rate in s⁻¹, as ν exp(−E/kT) with that functional's energy. ν is 2.9 THz, the frequency in a sine-shaped well of the limiting hop's r²SCAN height, length and mass. That leaves out the entropy and the number of equivalent hops, which can add two or more decades, and an error of 0.1 eV is 0.75 decades at 400 °C.", "one pair's passages over the highest saddle": {"100 °C": {"r²SCAN": -28.9, "PBEsol": -26.6, "RPBE": -24.1, "optB86b-vdW": -26.7}, "400 °C": {"r²SCAN": -10.5, "PBEsol": -9.2, "RPBE": -7.8, "optB86b-vdW": -9.2}, "800 °C": {"r²SCAN": -1.9, "PBEsol": -1.1, "RPBE": -0.3, "optB86b-vdW": -1.1}}}, "the lowest form, in r²SCAN": {"form": "The guest is on a site of Al, 0.1 Å from its centre. Empty site: Al (3.5 Å from the guest).", "guest's nearest atoms' distances, Å": {"Sc": [2.82, 2.82, 2.82, 2.82, 2.86, 2.86, 2.86, 2.86], "Al": [3.21, 3.28, 3.29, 3.29, 3.29]}, "guest's Bader charge, e": -2.7, "guest's Bader volume, Å³": 33.3, "guest's moment, μB": 0.0, "relaxation volume, Å³": -8.1, "atoms around the guest (x y z from it, Å)": "Sc -1.66 1.57 -1.66; Sc -1.66 1.57 1.66; Sc 1.66 1.57 1.66; Sc 1.66 1.57 -1.66; Sc -1.55 -1.83 -1.55; Sc 1.55 -1.83 -1.55; Sc -1.55 -1.83 1.55; Sc 1.55 -1.83 1.55; Al 0.00 3.21 0.00; Al 3.28 -0.12 0.00; Al -3.28 -0.12 0.00; Al 0.00 -0.12 3.29; Al 0.00 -0.12 -3.29"}, "the highest saddle, in r²SCAN": {"on a hop in which": "the guest moves 2.57 Å", "guest's nearest atoms' distances, Å": {"Sc": [2.61, 2.77, 2.82, 2.84, 3.24, 3.27, 3.29], "Al": [2.65, 2.65, 3.3, 3.36, 3.39]}, "guest's Bader charge, e": -2.92, "guest's Bader volume, Å³": 35.3, "guest's moment, μB": 0.0, "relaxation volume, Å³": 0.4, "atoms around the guest (x y z from it, Å)": "Sc 0.51 -2.51 -0.53; Al 0.45 0.44 2.57; Al -2.57 0.43 -0.46; Sc -0.96 2.42 0.95; Sc 2.47 -0.90 1.03; Sc -1.04 -0.90 -2.48; Sc 2.21 -0.80 -2.23; Sc 2.18 2.23 0.97; Sc -0.99 2.24 -2.20; Al -2.33 0.32 2.31; Al 0.36 -2.34 2.39; Al -2.42 -2.35 -0.39"}, "path": {"about": "Energies here are r²SCAN's with the quicker settings, over form A, which is the lowest with the final ones. These hops can be repeated without end, and each round advances the guest by 1.95 Å along [1 1 -1] on average.", "forms": {"A": {"energy, eV": 0.0, "form": "The guest is on a site of Al, 0.1 Å from its centre. Empty site: Al (3.5 Å from the guest)."}, "B": {"energy, eV": 0.04, "form": "The guest is on a site of Al, 0.02 Å from its centre. Empty site: Al (4.8 Å from the guest)."}, "C": {"energy, eV": 0.75, "form": "The guest is on a site of Al, 0.02 Å from its centre. Empty or shared sites: Sc (2.9 Å from the guest), Al (3.4 Å from the guest), Al (3.4 Å from the guest), Al (3.4 Å from the guest). An atom of Al (2.9 Å from the guest) lies off the sites, 2.78 Å from an atom of Sc. An atom of Al (2.9 Å from the guest) lies off the sites, 2.78 Å from an atom of Sc. An atom of Sc (2.9 Å from the guest) lies off the sites, 2.84 Å from an atom of Sc."}, "D": {"energy, eV": 2.53, "form": "The guest is on a site of Sc, 0.37 Å from its centre. Empty or shared site: Al (2.6 Å from the guest). An atom of Sc (2.7 Å from the guest) stands on a site of Al."}, "E": {"energy, eV": 2.85, "form": "The guest lies off the sites, 1.01 Å from the nearest. Empty or shared sites: Sc (1.0 Å from the guest), Al (3.7 Å from the guest), Al (3.8 Å from the guest). An atom of Sc lies off the sites, 2.62 Å from the guest."}}, "hops": [{"from": "A", "to": "B", "in which": "an atom of Al moves 3.39 Å", "top, eV": 2.82}, {"from": "B", "to": "A", "in which": "an atom of Al moves 3.39 Å", "top, eV": 2.82}, {"from": "A", "to": "C", "in which": "an atom of Sc moves 2.0 Å", "top, eV": 0.84}, {"from": "C", "to": "D", "in which": "the guest moves 2.57 Å", "top, eV": 2.94}, {"from": "D", "to": "E", "in which": "an atom of Sc moves 1.82 Å and the guest moves 1.3 Å", "top, eV": 2.93}, {"from": "E", "to": "D", "in which": "an atom of Sc moves 1.82 Å and the guest moves 1.3 Å", "top, eV": 2.93}, {"from": "D", "to": "C", "in which": "the guest moves 2.57 Å", "top, eV": 2.94}, {"from": "C", "to": "A", "in which": "an atom of Sc moves 2.0 Å", "top, eV": 0.84}]}, "run_times": ["r²SCAN relaxation of the perfect supercell, in our DFT code (108 atoms): 83 s on 16 vCPUs (AMD EPYC).", "r²SCAN single points at the full cutoff, on the fine mesh with a search for lower electronic states, and on the coarse mesh, in our DFT code, 8 runs (107 to 108 atoms): 31 to 59 s each on one H100.", "single points in PBEsol, RPBE, optB86b-vdW, in our DFT code, 4 runs (107 to 108 atoms): 9 to 44 s each on one H100.", "relaxations of a reference crystal or molecule in each functional, in our DFT code, 8 runs (1 to 2 atoms): 5 to 20 s each on 8 vCPUs (AMD EPYC).", "a search for forms and paths with the learned potential PET-OMat-S 1.0, which only proposes structures (107 atoms): 361 s on 8 vCPUs (Intel Xeon).", "a stretch of the search for the lowest path, which is many r²SCAN relaxations and elastic bands, in our DFT code (107 atoms): 160 s on one H100.", "a search for single sites' forms with the learned potential PET-OMat-S 1.0, which only proposes structures, 2 runs (107 to 108 atoms): 38 to 127 s each on 4 vCPUs (Intel Xeon).", "r²SCAN relaxations of one site, in our DFT code, 2 runs (107 to 108 atoms): 117 to 245 s each on 8 vCPUs (AMD EPYC, AMD EPYC 9755)."]}